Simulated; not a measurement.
{"formula": "LiSrSi2", "space_group": "Pnma", "property": "relaxed structure and formation energy", "method": {"name": "r²SCAN", "program": "dft", "known_error": "On alloys and other crystals with few anions or none in our tests, it missed measured formation enthalpies by 0.05 eV per atom and volumes by 1.5% on average. Its competing phases and elements may have used any of our builds. Put on one zero, their energies agreed within 0.13 meV per atom in nine of ten, but about one magnetic run in fifty ended in another state."}, "notes": ["A learned potential took the relaxation's first steps, and DFT finished it. No distortion of lower symmetry was looked for, except any that an order of spins or orbitals brings, so the crystal may be unstable against one.", "The hull is built from a list of measured and predicted phases of these elements, in the same method. Most of those were relaxed by a learned potential and then loosely by DFT, which in a few left the potential's cell as it was.", "The states at the Fermi level are averaged over about 0.1 eV.", "A label such as Si1 counts that element's sites, in the structure's order.", "The formation energy is relative to bcc Li, fcc Sr (ferromagnetic in r²SCAN, unlike the real metal; the moments lower that metal by about 8 meV per Sr atom) and diamond Si.", "Our list of phases has no other structure of this formula, so none was compared."], "structure": {"cell": {"a": 7.02, "b": 4.446, "c": 11.42}, "sites": [["Li", "4c", 0.1219, 0.25, 0.0605], ["Sr", "4c", 0.1354, 0.25, 0.359], ["Si", "4c", 0.0326, 0.25, 0.8343], ["Si", "4c", 0.1997, 0.25, 0.6535]], "relaxed_in": "r²SCAN", "before_relaxation": {"source": "a calculated one from the Open Quantum Materials Database", "space_group": "Pnma", "cell": {"a": 7.018, "b": 4.407, "c": 11.36}, "sites": [["Li", "4c", 0.1228, 0.25, 0.0605], ["Sr", "4c", 0.1362, 0.25, 0.3594], ["Si", "4c", 0.0324, 0.25, 0.8352], ["Si", "4c", 0.1979, 0.25, 0.6521]]}}, "values": {"formation_energy_eV_per_atom": -0.469, "energy_above_hull_meV_per_atom": 0, "cohesive_energy_eV_per_atom": 3.65, "band_gap_eV": 0.0, "states_at_fermi_level_per_eV_per_atom": 0.22, "unenhanced_sommerfeld_coefficient_mJ_per_K2_per_mol_of_atoms": 0.52, "density_g_per_cm3": 2.81, "volume_Å3_per_atom": 22.28, "magnetic_order": "none", "dimensions_of_bonding": 3, "is_polar": false, "nearest_neighbours_Å": {"Si–Si": 2.34, "Li–Si": 2.66, "Sr–Si": 3.23}, "neighbours": {"Li": "5 Si (1 at 2.66, 2 at 2.75 and 2 at 2.76 Å), 2 Li at 3.13 Å and 5 Sr at 3.41 to 3.72 Å", "Sr": "9 Si at 3.23 to 3.43 Å and 5 Li at 3.41 to 3.72 Å", "Si1": "2 Si at 2.34 and 2.37 Å (123° apart), 3 Li (1 at 2.66 and 2 at 2.75 Å) and 4 Sr (2 at 3.23 and 2 at 3.35 Å)", "Si2": "2 Si at 2.34 and 2.37 Å (116° apart), 2 Li at 2.76 Å and 5 Sr (2 at 3.24, 1 at 3.39 and 2 at 3.43 Å)"}, "lowest_mixture_of_other_formulas": [{"formula": "LiSr2Si3", "space_group": "Fddd", "share_of_atoms": 0.75, "formation_energy_eV_per_atom": -0.511, "structure_is_from": "the Materials Project"}, {"formula": "LiSi", "space_group": "I4_1/a", "share_of_atoms": 0.25, "formation_energy_eV_per_atom": -0.207, "structure_is_from": "the Materials Project"}], "energy_above_that_mixture_meV_per_atom": -33}, "notes_on_the_results": {"notes": ["The relaxed crystal is itself among the listed phases, one built by analogy with a form of LiSrGe₂.", "No moments survive from a start with parallel spins."]}, "run_times": {"relaxation_and_ground_state": ["The learned potential PET-MAD, first guess at the structure, which DFT may not use (16 atoms): 10 s on 4 vCPUs (Intel Xeon).", "r²SCAN single point, 2 runs (16 atoms): 17 s (120 k-points, light settings) and 19 s (30 k-points, spin-polarised) on 4 vCPUs (Intel Xeon).", "r²SCAN single point, 2 runs (16 atoms): 10 s (240 k-points) and 16 s (120 k-points, spin-polarised, light settings) on 16 vCPUs (Intel Xeon).", "r²SCAN relaxation (16 atoms, 112 k-points, 5 steps): 18 s on 16 vCPUs (Intel Xeon).", "r²SCAN single point with band energies (16 atoms, 120 k-points, bands at 147 k-points): 16 s on 16 vCPUs (Intel Xeon).", "Together these used 19 vCPU-minutes."]}}